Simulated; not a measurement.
{"formula": "V2CAs", "space_group": "P6_3/mmc", "property": "relaxed structure and ground state", "method": {"name": "r²SCAN", "program": "VASP 6.6.1", "in_general": "The crystal is relaxed with density functional theory in VASP, a plane-wave PAW code, using r²SCAN, a meta-GGA functional, with spin. DFT starts from a learned potential's guess (PET-MAD or PET-OMat) where that lies near the starting structure, and from the starting structure too where the guess goes far. A few collinear magnetic orders are tried wherever a moment survives, and the relaxation keeps the starting symmetry unless such an order lowers it. All this is at 0 K, for perfectly ordered crystals, without zero-point energy, spin–orbit coupling, a Hubbard U or long-range dispersion forces. VASP gives the energies, forces and stresses, and our own optimiser moves the atoms and the cell, with the stress corrected for the finite cutoff."}, "values": {"volume_Å3_per_atom": 11.78, "density_g_per_cm3": 6.66, "formation_energy_eV_per_atom": -0.624, "cohesive_energy_eV_per_atom": 5.56, "band_gap_eV": 0.0, "magnetic_order": "none"}, "structure": {"cell": {"a": 3.11, "c": 11.248}, "sites": [["V", "4f", "1/3", "2/3", 0.5916], ["C", "2a", 0, 0, 0], ["As", "2c", "1/3", "2/3", 0.25]], "relaxed_in": "r²SCAN", "starting_structure": "a calculated one from the Materials Project", "before_relaxation": {"space_group": "P6_3/mmc", "cell": {"a": 3.114, "c": 11.252}, "sites": [["V", "4f", "1/3", "2/3", 0.5919], ["C", "2a", 0, 0, 0], ["As", "2c", "1/3", "2/3", 0.25]]}}, "notes_on_the_results": {"notes": ["Relaxed V₂CAs: space group P6_3/mmc, 8 atoms in the primitive cell, 11.78 Å³ per atom, 6.66 g/cm³", "Neighbours: V has 3 C at 2.07 Å, 3 As at 2.53 Å and 9 V (3 at 2.73 and 6 at 3.11 Å) [VC₃As₃ octahedron, angles 76 to 97°]. C has 6 V at 2.07 Å. As has 6 V at 2.53 Å.", "Formation energy: −0.624 eV per atom, from bcc V (space group Im-3m), graphite (space group P6_3/mmc) and black As (space group Cmce, not its usual form).", "Magnetism: no moments. No lower state came from starting with parallel or opposed spins. The first, coarse run had moments, which died in the relaxation.", "Band gap (r²SCAN): none, so it is a metal. The density of states at the Fermi level, averaged over about 0.1 eV, is 0.59 per eV per atom."]}, "run_times": {"this_calculation": ["VASP, r²SCAN single point, 9 runs (8 atoms): from 77 s (300 k-points, light settings) to 15 min (300 k-points, spin-polarised, light settings) on 4 vCPUs (Intel Xeon), summing to 37 min.", "VASP, r²SCAN single point, 2 runs (16 atoms, 150 k-points, spin-polarised, light settings): 8.8 to 44 min each on 16 vCPUs.", "The learned potential PET-OMat, finite-difference Hessian to precondition DFT's relaxation, 2 runs (8 atoms): 9 to 10 s each on 4 vCPUs (Intel Xeon).", "VASP, r²SCAN relaxation, 2 runs (8 atoms, 300 k-points, spin-polarised, 3 steps): 2.9 to 3.1 min each on 16 vCPUs.", "VASP, r²SCAN single point with band energies (8 atoms, 676 k-points, bands at 123 k-points): 2.5 min on 16 vCPUs (AMD EPYC).", "Together these used 19 vCPU-hours."]}}